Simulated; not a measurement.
{"series": "Capture at the levels of Sn_In–v_In in bixbyite In₂O₃", "what_changes": "the charge", "about": "These values are gathered from the members' own records, and the series may have further members that aren't given here. A pair of members is compared in the methods that have both. The methods disagree on it if two put it in opposite orders, each by more than any stated margin, and it's otherwise too close to tell if one is within that margin. Signs are counted likewise. A percentage is null where the mean size is within the margin. Agreement between methods doesn't show that they're right.", "quantities": [{"quantity": "the level above the valence band, in eV", "methods_and_checks": ["DFT, in supercells of 120 to 224 sites, with the screened hybrid HSE06, r²SCAN with 1/ε∞ of exact exchange (DD-r²SCAN), the middle-range hybrid HISS and plain r²SCAN. Each has its own band edges and its own curves, along the line between the two charges' minima. A small v is a vacancy. HSE06's levels passed their lab check, missing 55 measured ones, mostly in Si, Ge and GaN, by 0.13 eV on average (10% of the gap), while HISS's and r²SCAN's failed it. HSE06's differences within a host missed by 0.14 eV, nearly their own mean size, its only three in oxides were about 0.4 eV too shallow, and no gate oxide or silicon nitride was checked."], "members": [{"member": "(+2/+1)", "note": "It lies on site 1 of In's 2 kinds (6 O at a mean 2.18 Å in the crystal) and site 2 of In's 2 kinds (6 O at a mean 2.19 Å in the crystal). Its own record has further notes. It's outside the gap in r²SCAN.", "HSE06": 0.59, "DD-r²SCAN": 1.16, "HISS": 1.12, "r²SCAN": -0.05}, {"member": "(+1/0)", "note": "It lies on site 1 of In's 2 kinds (6 O at a mean 2.18 Å in the crystal) and site 2 of In's 2 kinds (6 O at a mean 2.19 Å in the crystal). 0 is never the stable charge. Its own record has further notes.", "HSE06": 1.9, "DD-r²SCAN": 2.35, "HISS": 2.39, "r²SCAN": 1.07}, {"member": "(-1/-2)", "note": "It lies on site 1 of In's 2 kinds (6 O at a mean 2.18 Å in the crystal) and site 2 of In's 2 kinds (6 O at a mean 2.19 Å in the crystal). -1 is never the stable charge. Its own record has further notes.", "HSE06": 1.6, "DD-r²SCAN": 2.18, "HISS": 2.13, "r²SCAN": 1.02}], "agreement": {"margin": 0.03, "all methods": {"on_each_pair's_order": {"agree": 3, "disagree": 0}}, "DD-r²SCAN against HSE06": {"on_each_member's_sign": {"agree": 3, "disagree": 0}, "on_each_pair's_order": {"agree": 3, "disagree": 0}, "mean_difference": 0.533, "mean_absolute_difference_as_percent_of_the_mean_size": 39.1, "mean_absolute_difference_in_changes_between_members_as_percent_of_their_mean_size": 9.9}, "HISS against HSE06": {"on_each_member's_sign": {"agree": 3, "disagree": 0}, "on_each_pair's_order": {"agree": 3, "disagree": 0}, "mean_difference": 0.517, "mean_absolute_difference_as_percent_of_the_mean_size": 37.9, "mean_absolute_difference_in_changes_between_members_as_percent_of_their_mean_size": 3.1}, "r²SCAN against HSE06": {"on_each_pair's_order": {"agree": 3, "disagree": 0}, "mean_difference": -0.683, "mean_absolute_difference_as_percent_of_the_mean_size": 50.1, "mean_absolute_difference_in_changes_between_members_as_percent_of_their_mean_size": 19.1}}}, {"quantity": "the mean of the two charges' relaxation energies, in eV", "methods_and_checks": ["DFT, in supercells of 120 to 224 sites, with the screened hybrid HSE06, r²SCAN with 1/ε∞ of exact exchange (DD-r²SCAN), the middle-range hybrid HISS and plain r²SCAN. Each has its own band edges and its own curves, along the line between the two charges' minima. A small v is a vacancy. These missed their lab check: 20 in HSE06, mostly in GaN, were too large by 0.17 eV on average (53% of their mean), as an offset and not a factor, though changes within a host were good to 28%."], "members": [{"member": "(+2/+1)", "note": "It lies on site 1 of In's 2 kinds (6 O at a mean 2.18 Å in the crystal) and site 2 of In's 2 kinds (6 O at a mean 2.19 Å in the crystal). Its own record has further notes. r²SCAN's rests on an extended curve.", "HSE06": 0.97, "DD-r²SCAN": 1.11, "HISS": 1.23, "r²SCAN": 0.52}, {"member": "(+1/0)", "note": "It lies on site 1 of In's 2 kinds (6 O at a mean 2.18 Å in the crystal) and site 2 of In's 2 kinds (6 O at a mean 2.19 Å in the crystal). 0 is never the stable charge. Its own record has further notes.", "HSE06": 1.44, "DD-r²SCAN": 1.52, "HISS": 1.61, "r²SCAN": 1.1}, {"member": "(-1/-2)", "note": "It lies on site 1 of In's 2 kinds (6 O at a mean 2.18 Å in the crystal) and site 2 of In's 2 kinds (6 O at a mean 2.19 Å in the crystal). -1 is never the stable charge. Its own record has further notes.", "HSE06": 0.98, "DD-r²SCAN": 1.13, "HISS": 1.25, "r²SCAN": 0.58}], "agreement": {"margin": 0.03, "all methods": {"on_each_member's_sign": {"agree": 3, "disagree": 0}, "on_each_pair's_order": {"disagree": 0}}, "DD-r²SCAN against HSE06": {"on_each_member's_sign": {"agree": 3, "disagree": 0}, "on_each_pair's_order": {"disagree": 0}, "mean_difference": 0.123, "mean_absolute_difference_as_percent_of_the_mean_size": 10.9, "mean_absolute_difference_in_changes_between_members_as_percent_of_their_mean_size": 14.9}, "HISS against HSE06": {"on_each_member's_sign": {"agree": 3, "disagree": 0}, "on_each_pair's_order": {"disagree": 0}, "mean_difference": 0.233, "mean_absolute_difference_as_percent_of_the_mean_size": 20.6, "mean_absolute_difference_in_changes_between_members_as_percent_of_their_mean_size": 21.3}, "r²SCAN against HSE06": {"on_each_member's_sign": {"agree": 3, "disagree": 0}, "on_each_pair's_order": {"disagree": 0}, "mean_difference": -0.397, "mean_absolute_difference_as_percent_of_the_mean_size": 35.1, "mean_absolute_difference_in_changes_between_members_as_percent_of_their_mean_size": 23.4}}}, {"quantity": "the classical barrier to capturing an electron, in eV, where the level is in the gap and the curves give one under 2.5", "methods_and_checks": ["DFT, in supercells of 120 to 224 sites, with the screened hybrid HSE06, r²SCAN with 1/ε∞ of exact exchange (DD-r²SCAN), the middle-range hybrid HISS and plain r²SCAN. Each has its own band edges and its own curves, along the line between the two charges' minima. A small v is a vacancy. These missed their lab check: half of 16 in HSE06 were 0.12 to 2.3 eV where the measured activation energy is under 0.09, so a high one doesn't show that the real capture is slow."], "members": [{"member": "(+2/+1)", "note": "It lies on site 1 of In's 2 kinds (6 O at a mean 2.18 Å in the crystal) and site 2 of In's 2 kinds (6 O at a mean 2.19 Å in the crystal). Its own record has further notes."}, {"member": "(+1/0)", "note": "It lies on site 1 of In's 2 kinds (6 O at a mean 2.18 Å in the crystal) and site 2 of In's 2 kinds (6 O at a mean 2.19 Å in the crystal). 0 is never the stable charge. Its own record has further notes.", "DD-r²SCAN": 0.02, "HISS": 0.03}, {"member": "(-1/-2)", "note": "It lies on site 1 of In's 2 kinds (6 O at a mean 2.18 Å in the crystal) and site 2 of In's 2 kinds (6 O at a mean 2.19 Å in the crystal). -1 is never the stable charge. Its own record has further notes.", "HSE06": 0.0, "DD-r²SCAN": 0.0, "HISS": 0.0, "r²SCAN": 0.0}]}, {"quantity": "the classical barrier to capturing a hole, in eV, where the level is in the gap and the curves give one under 2.5", "methods_and_checks": ["DFT, in supercells of 120 to 224 sites, with the screened hybrid HSE06, r²SCAN with 1/ε∞ of exact exchange (DD-r²SCAN), the middle-range hybrid HISS and plain r²SCAN. Each has its own band edges and its own curves, along the line between the two charges' minima. A small v is a vacancy. These missed their lab check: half of 16 in HSE06 were 0.12 to 2.3 eV where the measured activation energy is under 0.09, so a high one doesn't show that the real capture is slow."], "members": [{"member": "(+2/+1)", "note": "It lies on site 1 of In's 2 kinds (6 O at a mean 2.18 Å in the crystal) and site 2 of In's 2 kinds (6 O at a mean 2.19 Å in the crystal). Its own record has further notes. HSE06's and DD-r²SCAN's rest on an extended curve.", "HSE06": 0.03, "DD-r²SCAN": 0.0, "HISS": 0.0}, {"member": "(+1/0)", "note": "It lies on site 1 of In's 2 kinds (6 O at a mean 2.18 Å in the crystal) and site 2 of In's 2 kinds (6 O at a mean 2.19 Å in the crystal). 0 is never the stable charge. Its own record has further notes. HSE06's, DD-r²SCAN's and r²SCAN's rest on an extended curve.", "HSE06": 0.05, "r²SCAN": 0.0}, {"member": "(-1/-2)", "note": "It lies on site 1 of In's 2 kinds (6 O at a mean 2.18 Å in the crystal) and site 2 of In's 2 kinds (6 O at a mean 2.19 Å in the crystal). -1 is never the stable charge. Its own record has further notes. HSE06's is 0.2 to 0.3, by where the extension begins. DD-r²SCAN's, HISS's and r²SCAN's rest on an extended curve."}]}]}